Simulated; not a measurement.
{"material": "Cr(110) on Ta₂O₅(110) (B-type pentoxide structure)", "family": "metal films on oxides and halides", "design": {"metal": "Cr(110)", "substrate": "Ta2O5(110)"}, "interface": "Cr(110) on Ta₂O₅(110) (B-type pentoxide structure)", "metal_structure": "bcc", "model": "A clean film on a clean face, at 0 K. It is strained to a common cell with at least six of its atoms to a layer, and never to a smaller one or a multiple of that, even where the two lattices match, so it usually meets the face at many different sites. The work of adhesion is the work to part them, or twice the metal's surface energy if that is less. The contact angle follows from it by the Young–Dupré equation.", "method": "r²SCAN+rVV10 with PAW at 450 eV, in our DFT code. The learned potential PET-MAD searched for the face's reconstruction and the film's placing, and DFT relaxed the lowest that it found, with the ceramic's lower half held and the film's outer layers rigid. There is no dipole correction. Each material's crystal and surface energy, and an insulator's band edges, were calculated once beforehand, and aren't among this design's timed runs.", "check_against_measurements": {"summary": "The work of adhesion was compared with published wetting, mostly read at second hand (Harding 1970, Ogino 1973, Li 1992, Gladkikh 2015, and others). Nearly all is of liquid drops, whose works were divided by 0.78, the median ratio of the liquids' measured tensions to the calculated surface energies. On 46 pairs, changes were 0.73 J/m² off, against 0.84 for predicting none, but changes of substrate alone were no better than predicting none, and Fe, Co and Ni on silica came out about 1 J/m² too low. So the least change is supported only for a change of metal. A single contact angle, fitted to all pairs, does better, at 0.60. Pairs that reacted in the laboratory were left out, though some are allowed here, such as Ti on MgO. The angle was not scored, and the height and the barrier are unchecked. Three pairs that were found later, on Y₂O₃ and BaTiO₃, were missed by 0.4 to 0.6 J/m², and leave those figures nearly as they are. Only 16 of the listed crystals were compared, so the rest are unchecked, as are films of Sb, Bi and compounds.", "properties": {"work of adhesion": {"bar": "missed, with an error in a change of 0.73 J/m² where at most 0.45 was allowed, and 73% of signs right where 80% were needed", "least_change_taken_as_resolved": "0.8 J/m²"}}, "failed": {"a work of adhesion's change between two substrates": "an error in a change of 0.68 J/m², against a bar of 0.45 and 0.60 for predicting no change"}}, "warnings": ["A barrier below about 1 eV may be no barrier at all, since r²SCAN's Fermi level stops near its own conduction edge, which lies up to 0.8 eV below HSE06's.", "This method makes chromium far too magnetic, with 2.4 to 2.8 μB inside test films and a lattice constant of 2.945 Å in our DFT code, and 2.7 μB and 2.950 Å for the crystal in VASP, against a measured 0.62 μB and 2.884 Å (as quoted by Harris-Lee et al. 2021, arXiv:2103.02532). Held nonmagnetic, in cells of other strains, its surface energy was a quarter higher, and its work to part about 0.1 J/m² higher on three oxides and 1.0 higher on one nitride. So its values needn't be real chromium's.", "The pair was screened for reactions by a potential with no spin, which can miss this metal's.", "There is no Hubbard U, and no spin unless the metal is a magnet, so electrons that pass to the oxide's cations are poorly described."], "work_of_adhesion_J_per_m2": 1.79, "work_to_part_J_per_m2": 1.79, "work_to_part_before_sides_relax_J_per_m2": 5.53, "work_to_part_by_PET_MAD_J_per_m2": 1.89, "given_back_as_sides_relax_J_per_m2": {"film": 0.11, "ceramic": 3.63}, "contact_angle_degrees": 115, "metal_surface_energy_J_per_m2": 3.13, "ceramic_surface_energy_mean_of_both_faces_J_per_m2": 1.43, "first_layer_above_highest_ceramic_atom_angstrom": 1.05, "first_layer_to_nearest_ceramic_atom": {"Cr–O": {"least_angstrom": 1.86, "mean_angstrom": 2.02, "film_atoms": 12, "film_atoms_near_the_least": 10, "near_means_within_angstrom": 0.35}, "Cr–Ta": {"least_angstrom": 2.55, "mean_angstrom": 2.91, "film_atoms": 12, "film_atoms_near_the_least": 6, "near_means_within_angstrom": 0.35}}, "in_the_top_angstrom_of_a_cell_of_the_bare_face": "2 O and 1 Ta", "area_angstrom2": 73.3, "film_principal_strains": [0.0667, -0.0658], "angle_as_laid_between_film_shortest_in_plane_bond_and_face_shortest_repeat_degrees": 57.0, "k_mesh": [5, 2, 1], "electron_barrier_with_HSE06_edges_eV": 0.71, "ceramic_HSE06_gap_on_its_mesh_eV": 4.79, "barrier_range_over_the_middle_atoms_eV": 0.88, "barrier_definition": "The bulk's HSE06 conduction edge, lined up on the electrostatic potential at the slab's middle atoms, less the slab's r²SCAN+rVV10 Fermi level. The range is the span of those atoms' line-ups. That span is between single sites of a thin, relaxed slab, and isn't the mean's error. In 173 test designs the innermost atoms alone moved the mean by at most about 0.25 eV.", "bulk_HSE06_and_r2SCAN_edges_seconds_on_16_CPUs": 100, "crystals": ["Ta₂O₅ is indexed in C2/c, with a = 12.782 Å, b = 4.846 Å, c = 5.512 Å, β = 104.2°, as DFT relaxed it. It started from the Crystallography Open Database's entry 1528678, of Nb2O5, which PET-MAD relaxed first."], "structure_relaxed_by_PET_MAD": {"cell_angstrom": [[5.512, 0.0, 0.0], [2.375, 13.304, 0.0], [0.0, 0.0, 26.415]], "elements": ["O", "O", "Ta", "Ta", "O", "O", "O", "O", "O", "O", "Ta", "Ta", "O", "O", "O", "O", "Ta", "Ta", "O", "O", "O", "O", "O", "O", "Ta", "Ta", "O", "O", "O", "O", "Ta", "Ta", "O", "O", "O", "O", "O", "O", "Ta", "Ta", "O", "O", "O", "O", "Ta", "Ta", "O", "O", "O", "O", "O", "O", "Ta", "Ta", "O", "O", "Cr", "Cr", "Cr", "Cr", "Cr", "Cr", "Cr", "Cr", "Cr", "Cr", "Cr", "Cr", "Cr", "Cr", "Cr", "Cr", "Cr", "Cr", "Cr", "Cr", "Cr", "Cr", "Cr", "Cr", "Cr", "Cr", "Cr", "Cr", "Cr", "Cr", "Cr", "Cr", "Cr", "Cr", "Cr", "Cr", "Cr", "Cr", "Cr", "Cr", "Cr", "Cr", "Cr", "Cr", "Cr", "Cr", "Cr", "Cr"], "positions_angstrom": [[5.238, 4.627, 5.5], [3.67, 11.279, 5.5], [5.726, 2.833, 6.097], [4.158, 9.485, 6.097], [0.276, 0.993, 5.628], [4.22, 7.646, 5.628], [2.724, 0.576, 6.55], [6.668, 7.229, 6.55], [1.899, 3.075, 6.663], [5.842, 9.727, 6.663], [5.02, 6.116, 6.748], [3.451, 12.768, 6.748], [4.558, 2.713, 7.479], [2.99, 9.365, 7.479], [3.505, 5.5, 7.644], [7.449, 12.152, 7.644], [2.895, 1.831, 7.968], [6.838, 8.483, 7.968], [6.208, 5.204, 8.106], [4.64, 11.856, 8.106], [1.092, 0.964, 8.439], [5.036, 7.617, 8.439], [3.882, 0.627, 9.082], [2.314, 7.279, 9.082], [2.202, 5.169, 9.203], [6.146, 11.821, 9.203], [2.566, 3.295, 9.241], [6.509, 9.947, 9.241], [5.548, 2.969, 10.382], [3.98, 9.621, 10.382], [5.622, 1.11, 10.201], [4.053, 7.762, 10.201], [4.049, 5.615, 10.28], [2.48, 12.268, 10.28], [1.216, 5.316, 10.966], [5.16, 11.968, 10.966], [1.646, 1.186, 11.526], [5.59, 7.838, 11.526], [4.882, 4.43, 11.51], [3.314, 11.082, 11.51], [4.365, 0.778, 11.568], [2.797, 7.43, 11.568], [3.346, 3.442, 11.778], [7.289, 10.095, 11.777], [2.957, -0.032, 12.606], [1.388, 6.621, 12.606], [5.544, 3.169, 13.318], [3.975, 9.821, 13.318], [5.084, 5.686, 12.987], [3.515, 12.338, 12.987], [2.177, 4.807, 13.556], [6.121, 11.459, 13.556], [1.885, 2.772, 12.791], [5.828, 9.424, 12.79], [4.154, 0.772, 13.988], [8.098, 7.424, 13.988], [2.601, 1.624, 14.875], [5.31, 1.856, 14.997], [5.159, 6.214, 14.942], [4.925, 10.566, 15.024], [2.376, 5.975, 15.17], [7.619, 10.574, 14.945], [1.215, -0.438, 14.942], [3.944, -0.677, 15.17], [3.675, 3.922, 14.945], [3.741, 8.508, 14.997], [6.494, 3.914, 15.024], [6.545, 8.276, 14.875], [2.554, -0.523, 16.882], [5.341, -0.518, 16.916], [5.183, 3.936, 16.909], [5.084, 8.352, 16.883], [2.455, 3.82, 16.889], [7.864, 8.352, 16.951], [6.652, 1.7, 16.883], [3.92, 1.7, 16.951], [3.773, 6.134, 16.916], [3.615, 10.588, 16.909], [6.498, 6.129, 16.882], [6.398, 10.472, 16.889], [2.506, 1.686, 18.833], [5.262, 1.686, 18.833], [5.135, 6.12, 18.833], [5.008, 10.555, 18.833], [2.378, 6.12, 18.833], [7.764, 10.555, 18.833], [1.191, -0.532, 18.833], [3.947, -0.532, 18.833], [3.82, 3.903, 18.833], [3.693, 8.338, 18.833], [6.576, 3.903, 18.833], [6.449, 8.338, 18.833], [2.569, -0.532, 20.915], [5.325, -0.532, 20.915], [5.198, 3.903, 20.915], [5.071, 8.338, 20.915], [2.442, 3.903, 20.915], [7.827, 8.338, 20.915], [6.64, 1.686, 20.915], [3.884, 1.686, 20.915], [3.756, 6.12, 20.915], [3.63, 10.555, 20.915], [6.513, 6.12, 20.915], [6.386, 10.555, 20.915]]}, "structure_relaxed_by_DFT": {"cell_angstrom": [[5.512, 0.0, 0.0], [2.375, 13.304, 0.0], [0.0, 0.0, 26.415]], "elements": ["O", "O", "Ta", "Ta", "O", "O", "O", "O", "O", "O", "Ta", "Ta", "O", "O", "O", "O", "Ta", "Ta", "O", "O", "O", "O", "O", "O", "Ta", "Ta", "O", "O", "O", "O", "Ta", "Ta", "O", "O", "O", "O", "O", "O", "Ta", "Ta", "O", "O", "O", "O", "Ta", "Ta", "O", "O", "O", "O", "O", "O", "Ta", "Ta", "O", "O", "Cr", "Cr", "Cr", "Cr", "Cr", "Cr", "Cr", "Cr", "Cr", "Cr", "Cr", "Cr", "Cr", "Cr", "Cr", "Cr", "Cr", "Cr", "Cr", "Cr", "Cr", "Cr", "Cr", "Cr", "Cr", "Cr", "Cr", "Cr", "Cr", "Cr", "Cr", "Cr", "Cr", "Cr", "Cr", "Cr", "Cr", "Cr", "Cr", "Cr", "Cr", "Cr", "Cr", "Cr", "Cr", "Cr", "Cr", "Cr"], "positions_angstrom": [[5.238, 4.627, 5.5], [3.67, 11.279, 5.5], [5.726, 2.833, 6.097], [4.158, 9.485, 6.097], [0.276, 0.993, 5.628], [4.22, 7.646, 5.628], [2.724, 0.576, 6.55], [6.668, 7.229, 6.55], [1.899, 3.075, 6.663], [5.842, 9.727, 6.663], [5.02, 6.116, 6.748], [3.451, 12.768, 6.748], [4.558, 2.713, 7.479], [2.99, 9.365, 7.479], [3.505, 5.5, 7.644], [7.449, 12.152, 7.644], [2.895, 1.831, 7.968], [6.838, 8.483, 7.968], [6.208, 5.204, 8.106], [4.64, 11.856, 8.106], [1.092, 0.964, 8.439], [5.036, 7.617, 8.439], [3.882, 0.627, 9.082], [2.314, 7.279, 9.082], [2.202, 5.169, 9.203], [6.146, 11.821, 9.203], [2.566, 3.295, 9.241], [6.509, 9.947, 9.241], [5.484, 2.962, 10.326], [3.916, 9.615, 10.326], [5.607, 1.107, 10.215], [4.039, 7.76, 10.215], [4.034, 5.615, 10.256], [2.466, 12.267, 10.256], [1.219, 5.329, 10.932], [5.162, 11.981, 10.932], [1.667, 1.188, 11.451], [5.611, 7.84, 11.451], [4.91, 4.44, 11.512], [3.341, 11.093, 11.512], [4.388, 0.776, 11.595], [2.819, 7.428, 11.595], [3.337, 3.529, 11.82], [7.281, 10.181, 11.82], [2.927, -0.004, 12.619], [1.358, 6.648, 12.619], [5.577, 3.198, 13.208], [4.008, 9.85, 13.208], [5.047, 5.708, 12.984], [3.478, 12.36, 12.984], [2.117, 4.938, 13.598], [6.061, 11.59, 13.598], [1.874, 2.76, 12.73], [5.818, 9.412, 12.73], [4.086, 0.932, 13.979], [8.03, 7.584, 13.979], [2.58, 1.747, 14.962], [5.313, 1.932, 14.958], [5.114, 6.338, 14.941], [5.04, 10.654, 15.095], [2.354, 6.167, 15.191], [7.702, 10.698, 15.01], [1.171, -0.314, 14.941], [3.922, -0.485, 15.191], [3.758, 4.046, 15.01], [3.745, 8.584, 14.958], [6.609, 4.002, 15.095], [6.524, 8.399, 14.962], [2.557, -0.428, 17.11], [5.337, -0.414, 17.108], [5.198, 4.006, 17.097], [5.084, 8.447, 17.087], [2.448, 3.988, 17.12], [7.844, 8.43, 17.12], [6.652, 1.795, 17.087], [3.9, 1.778, 17.12], [3.769, 6.238, 17.108], [3.63, 10.659, 17.097], [6.5, 6.225, 17.11], [6.392, 10.64, 17.12], [2.511, 1.784, 19.188], [5.267, 1.784, 19.188], [5.14, 6.219, 19.188], [5.013, 10.653, 19.188], [2.384, 6.219, 19.188], [7.769, 10.653, 19.188], [1.196, -0.434, 19.188], [3.952, -0.434, 19.188], [3.825, 4.001, 19.188], [3.698, 8.436, 19.188], [6.581, 4.001, 19.188], [6.454, 8.436, 19.188], [2.574, -0.434, 21.27], [5.33, -0.434, 21.27], [5.203, 4.001, 21.27], [5.076, 8.436, 21.27], [2.447, 4.001, 21.27], [7.832, 8.436, 21.27], [6.645, 1.784, 21.27], [3.889, 1.784, 21.27], [3.762, 6.219, 21.27], [3.635, 10.653, 21.27], [6.518, 6.219, 21.27], [6.391, 10.653, 21.27]]}, "notes_on_the_results": {"warnings": ["Relaxed from where they part, the two sides would give 1.87 J/m². The work to part is less, since a side lies lower when it's relaxed as it was first made."]}, "run_times": ["search of a film's placings with PET-MAD (104 atoms): 123 s on 16 vCPUs (AMD EPYC).", "r²SCAN+rVV10 relaxation of a slab in our DFT code (104 atoms): 592 s on 60 vCPUs (Intel Xeon).", "r²SCAN+rVV10 relaxation of a slab in our DFT code, 6 runs (48 to 56 atoms): 154 to 742 s each on 16 vCPUs (AMD EPYC, Intel Xeon).", "r²SCAN+rVV10 levels of a slab in our DFT code (104 atoms): 61 s on 60 vCPUs (AMD EPYC)."]}